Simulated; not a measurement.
{"formula": "Cs3WF8", "space_group": "I-42m", "property": "magnetic ground state among collinear orders", "method": {"name": "r²SCAN+U (U = 3 eV on W)", "program": "dft", "known_error": "On oxides and halides with a U in our tests, it told rightly whether a magnet has a net moment or is an antiferromagnet in 158 of 184, missed measured ordered moments by 0.3 μB on average, and gave an order to 10 of 11 that really have none. Its competing phases and elements may have used any of our builds. Put on one zero, their energies agreed within 0.13 meV per atom in nine of ten, but about one magnetic run in fifty ended in another state."}, "notes": ["The moments are spins alone, and a site's is that within a sphere whose radius is about 0.4 of its atom's shortest bond. That holds only a third to three quarters of a 4d or 5d ion's spin.", "The values with spin–orbit coupling rest on a further run, with no atom moved and the spins started along c. All the others leave it out.", "The gap in r²SCAN+U may be too narrow, but a U on Mo or W can also open a gap in a crystal that is really a metal.", "The magnetic orders were compared without spin–orbit coupling, which is strong on W, and can change which is lowest.", "A U can give moments to a compound with one d electron that really has none, as it does the metal SrVO₃, and VO₂, whose ions really pair."], "caution": "Some of these results are doubtful; see the notes after them.", "structure": {"cell": {"a": 7.121, "c": 9.104}, "sites": [["Cs", "2a", 0, 0, 0], ["Cs", "4d", 0, 0.5, 0.25], ["W", "2b", 0, 0, 0.5], ["F", "8i", 0.1161, 0.1161, 0.3225], ["F", "8i", 0.1923, 0.1923, 0.5659]], "relaxed_in": "r²SCAN+U (U = 3 eV on W)", "starting_structure": "a calculated one from the Alexandria database"}, "values": {"magnetic_order": "ferromagnetic", "kind_of_order_is_decided_in_this_method": false, "net_moment_μB_per_formula_unit": 1.0, "magnetisation_T": 0.05, "site_moments_μB": {"W": 0.51}, "with_spin_orbit": {"sizes_of_spin_moments_μB": {"W": 0.51}, "net_spin_moment_μB_per_formula_unit": 0.99}, "without_it_on_the_same_k_points": {"sizes_of_spin_moments_μB": {"W": 0.51}, "net_spin_moment_μB_per_formula_unit": 1.0}}, "ground_state": {"method": "r²SCAN+U", "program": "dft", "energy_above_hull_meV_per_atom": 0}, "notes_on_the_results": {"notes": ["The lowest orders that were compared lie within 1 meV per magnetic atom of each other, so in this method the crystal would order only below about 10 K, if at all, unless other pairs of spins couple more strongly.", "The magnetic order is undecided, since the lowest states are too close to rank with confidence. One of them has opposed spins and no net moment, and the values are for another.", "This is the lowest state found from five collinear starts. With the full k-points, and relaxed only where that promised a gain, the best other state, in which the share of W–W pairs that are opposed is half at 6.79 Å and all at 7.12 Å, lies within 0.1 meV per W of it. The gap depends on the order: in r²SCAN+U and on the same k-points, another state, with opposed spins and no net moment, has a gap that is 0.11 eV wider.", "The electrons with a U may settle in several states, and this is the lowest that a search found in this cell."]}}